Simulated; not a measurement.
{"material": "HfSe₂ on HfSeS", "family": "stacked monolayers of transition-metal dichalcogenides", "design": {"first": "HfSeS", "second": "HfSe2"}, "what": "The band offsets of one monolayer on another. The barrier for an electron is the second sheet's conduction edge less the first's, and for a hole the first's valence edge less the second's. Where a sheet's two faces are of different elements, the one named last faces the other sheet. A polar sheet's free structure may be given either way up. No sheet's stability was tested. Structures are Cartesian, in Å.", "method": "Each free sheet is relaxed in r²SCAN+rVV10 within its structure type, after a rough relaxation in PBEsol. Its band edges against the vacuum are HSE06's, with r²SCAN's shift by spin–orbit coupling. A slightly strained common cell, relaxed in r²SCAN+rVV10, adds the dipole that joining makes. It stands for a twisted or incommensurate stack, on which the spacing and binding depend. The sheets' mixing of states and screening of each other are left out, as are excitons, and an alloy is one ordered cell. All is in VASP, without spin polarisation.", "check_against_measurements": {"summary": "Five measured barriers for electrons, all between dichalcogenides of Mo, W or Pt, were missed by 0.07 eV on average, and the difference between two that share a sheet by 0.13 eV, against 0.29 for predicting no change. Three are differences of excitons' energies that neglect their binding, so are probably too small (Baranowski 2017, Catanzaro 2023, Zhao 2024), one is converted from a valence offset (Li 2021, with Goryca 2019's gaps), and the only one from tunnelling spectra was missed by 0.26 eV (Zhang 2025). No polar sheet, no sheet of Zr, Hf or Pd, and no gap or binding energy was checked.", "properties": {"barrier for electrons": {"bar": "missed, with only five measured junctions and four independent changes, where it asks for six of each (their error in a change was 0.13 eV, against 0.29 for predicting none)", "least_change_taken_as_resolved": "0.3 eV"}}, "failed": {"barrier for holes": "an error in a change of 1.12 eV, against a bar of 0.35 and 1.07 for predicting no change, mostly through three doubtful measurements among nine"}}, "caution": "Some of these results are doubtful; see the notes after them.", "first": {"name": "HfSeS", "formula": "HfSeS", "structure_type": "octahedra, like CdI₂", "edges_against_the_facing_vacuum_eV": {"r2SCAN": {"valence": -6.076, "conduction": -4.917}, "HSE06": {"valence": -6.325, "conduction": -4.769}, "HSE06_with_spin_orbit_shift": {"valence": -6.178, "conduction": -4.767}}, "edges_in_this_cell's_zone": ["Γ", "M"], "gap_eV": 1.411, "least_direct_gap_eV": 2.289, "vacuum_rise_from_far_to_facing_side_eV": -0.069, "before_relaxing": {"symbols": ["S", "Hf", "Se"], "cell": [[3.6465, 0.0, 0.0], [-1.82325, 3.157962, 0.0], [0.0, 0.0, 17.129279]], "positions": [[-0.0, 2.105308, 7.0], [0.0, 0.0, 8.438812], [1.82325, 1.052654, 10.129279]]}, "relaxed": {"symbols": ["S", "Hf", "Se"], "cell": [[3.689182, 0.0, 0.0], [-1.844591, 3.194925, 0.0], [0.0, 0.0, 16.992775]], "positions": [[-0.0, 2.12995, 7.0], [-0.0, 0.0, 8.385896], [1.844591, 1.064975, 9.992775]]}}, "second": {"name": "HfSe2", "formula": "HfSe2", "structure_type": "octahedra, like CdI₂", "edges_against_the_facing_vacuum_eV": {"r2SCAN": {"valence": -5.887, "conduction": -4.928}, "HSE06": {"valence": -6.115, "conduction": -4.794}, "HSE06_with_spin_orbit_shift": {"valence": -5.924, "conduction": -4.792}}, "edges_in_this_cell's_zone": ["Γ", "M"], "gap_eV": 1.132, "least_direct_gap_eV": 2.052, "vacuum_rise_from_far_to_facing_side_eV": -0.0, "before_relaxing": {"symbols": ["Se", "Hf", "Se"], "cell": [[3.861, 0.0, 0.0], [-1.9305, 3.343724, 0.0], [0.0, 0.0, 17.046895]], "positions": [[-0.0, 2.229149, 7.0], [0.0, 0.0, 8.523448], [1.9305, 1.114575, 10.046895]]}, "relaxed": {"symbols": ["Se", "Hf", "Se"], "cell": [[3.752469, 0.0, 0.0], [-1.876235, 3.249734, 0.0], [0.0, 0.0, 17.114778]], "positions": [[-0.0, 2.166489, 7.0], [-0.0, 0.0, 8.557389], [1.876235, 1.083245, 10.114778]]}}, "alignment": "type I, with both carriers lowest in HfSe₂", "barriers_from_first_into_second_eV": {"electron": -0.019, "hole": -0.26}, "stack": {"principal_strains": [[0.0086, 0.0086], [-0.0084, -0.0084]], "spacing_A": 3.383, "rigid_binding_meV_per_A2": 13.64, "rise_of_second_sheet_by_the_dipole_eV": 0.006, "before_relaxing": {"symbols": ["S", "Hf", "Se", "S", "Hf", "Se", "S", "Hf", "Se", "S", "Hf", "Se", "S", "Hf", "Se", "S", "Hf", "Se", "S", "Hf", "Se", "Se", "Hf", "Se", "Se", "Hf", "Se", "Se", "Hf", "Se", "Se", "Hf", "Se", "Se", "Hf", "Se", "Se", "Hf", "Se", "Se", "Hf", "Se"], "cell": [[9.844735, 0.0, 0.0], [4.922367, 8.525791, 0.0], [0.0, 0.0, 23.446553]], "positions": [[9.844735, 5.68386, 9.992775], [8.438344, 7.307821, 8.606879], [7.735149, 5.27787, 7.0], [3.515977, 4.46589, 9.992775], [11.954321, 6.089851, 8.606879], [11.251126, 4.0599, 7.0], [7.031953, 3.24792, 9.992775], [5.625563, 4.87188, 8.606879], [4.922367, 2.84193, 7.0], [10.54793, 2.02995, 9.992775], [9.141539, 3.65391, 8.606879], [8.438344, 1.62396, 7.0], [4.219172, 0.81198, 9.992775], [2.812781, 2.43594, 8.606879], [2.109586, 0.40599, 7.0], [12.657516, 8.119801, 9.992775], [6.328758, 1.21797, 8.606879], [10.54793, 7.713811, 7.0], [6.328758, 6.901831, 9.992775], [0.0, 0.0, 8.606879], [4.219172, 6.495841, 7.0], [12.26432, 5.447871, 16.446553], [11.561125, 7.477821, 14.889164], [10.154734, 5.85386, 13.331775], [8.748344, 4.229901, 16.446553], [8.045149, 6.259851, 14.889164], [6.638757, 4.63589, 13.331775], [1.71639, 1.79396, 16.446553], [10.85793, 3.82391, 14.889164], [9.451539, 2.19995, 13.331775], [5.232367, 3.01193, 16.446553], [4.529172, 5.04188, 14.889164], [3.122781, 3.41792, 13.331775], [8.045149, 0.57599, 16.446553], [7.341953, 2.60594, 14.889164], [5.935562, 0.98198, 13.331775], [9.451539, 7.883811, 16.446553], [3.825977, 1.38797, 14.889164], [7.341953, 8.2898, 13.331775], [5.935562, 6.665841, 16.446553], [0.31, 0.17, 14.889164], [13.670711, 7.07183, 13.331775]]}, "relaxed": {"symbols": ["S", "Hf", "Se", "S", "Hf", "Se", "S", "Hf", "Se", "S", "Hf", "Se", "S", "Hf", "Se", "S", "Hf", "Se", "S", "Hf", "Se", "Se", "Hf", "Se", "Se", "Hf", "Se", "Se", "Hf", "Se", "Se", "Hf", "Se", "Se", "Hf", "Se", "Se", "Hf", "Se", "Se", "Hf", "Se"], "cell": [[9.844735, 0.0, 0.0], [4.922367, 8.525791, 0.0], [0.0, 0.0, 23.489298]], "positions": [[9.84261, 5.682567, 9.954152], [8.437755, 7.308556, 8.594494], [7.734532, 5.278119, 7.000277], [3.517993, 4.471912, 9.963242], [11.955402, 6.090021, 8.59399], [11.251034, 4.059719, 7.000471], [7.033948, 3.243559, 9.96637], [5.625525, 4.872185, 8.594808], [4.922353, 2.84181, 7.000287], [10.553965, 2.029002, 9.963718], [9.14081, 3.653478, 8.593964], [8.439122, 1.623751, 7.000289], [4.215634, 0.81199, 9.968014], [2.81284, 2.435289, 8.594458], [2.10937, 0.405051, 7.000016], [12.655661, 8.123057, 9.967063], [6.328803, 1.218057, 8.594803], [10.548123, 7.713851, 7.000465], [6.326181, 6.899378, 9.969749], [0.000202, -0.000306, 8.595371], [4.219166, 6.49691, 7.0], [12.265029, 5.448094, 16.48909], [11.561995, 7.478552, 14.918017], [10.157432, 5.855281, 13.358889], [8.74788, 4.229729, 16.488883], [8.044341, 6.260135, 14.917412], [6.637802, 4.638712, 13.345482], [1.715973, 1.793699, 16.48901], [10.857951, 3.823453, 14.917618], [9.446569, 2.199641, 13.34972], [5.234121, 3.012173, 16.489137], [4.52898, 5.042101, 14.917976], [3.121772, 3.414202, 13.34955], [8.045214, 0.575403, 16.489043], [7.34163, 2.606146, 14.918541], [5.937145, 0.982073, 13.343297], [9.449995, 7.884077, 16.489258], [3.826081, 1.387227, 14.918388], [7.341851, 8.291493, 13.343172], [5.936012, 6.666493, 16.489298], [0.310327, 0.169608, 14.917011], [13.672907, 7.069567, 13.344026]]}}, "notes_on_the_results": {"warnings": ["One barrier is too near zero for this method to settle the type of alignment."]}, "run_times": ["r²SCAN+rVV10 relaxation of a free sheet in VASP, on 9×9 k-points, 2 runs (3 atoms): 416 to 1,118 s each on 16 vCPUs (AMD EPYC).", "r²SCAN and HSE06 bands of a free sheet in VASP, on 12×12 k-points, 2 runs (3 atoms): 106 to 145 s each on 16 vCPUs (Intel Xeon).", "r²SCAN bands of a free sheet with spin–orbit coupling in VASP, on 24×24 k-points, 2 runs (3 atoms): 241 to 318 s each on 16 vCPUs (AMD EPYC, Intel Xeon).", "r²SCAN+rVV10 search for the stack's spacing in VASP, on 3×3 k-points (42 atoms): 2,211 s on 16 vCPUs (Intel Xeon).", "r²SCAN+rVV10 relaxation of the stack in VASP, on 3×3 k-points (42 atoms): 2,903 s on 16 vCPUs (Intel Xeon).", "r²SCAN+rVV10 energy and dipole of the stack in VASP, on 3×3 k-points (42 atoms): 1,786 s on 16 vCPUs (Intel Xeon).", "r²SCAN+rVV10 energy and dipole of the stack's lower sheet in VASP, on 3×3 k-points (21 atoms): 868 s on 16 vCPUs (AMD EPYC).", "r²SCAN+rVV10 energy and dipole of the stack's upper sheet in VASP, on 3×3 k-points (21 atoms): 1,050 s on 16 vCPUs (AMD EPYC)."]}